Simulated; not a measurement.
{"formula": "Tl9YSe6", "space_group": "I4/m", "property": "Bader charges", "method": {"name": "r²SCAN+rVV10, with Bader's analysis of the density", "program": "our DFT code", "known_error": "In our tests on over 100 crystals, our DFT code's and VASP's mean charges of an element differed by 0.01 e in the median, and by about 0.3 e at most, in perchlorates, where our DFT code's match a calculation with all the electrons."}, "notes": ["Sites are numbered by element in the order of the structure's list, and are given only where an element's atoms differ by 0.05 e or more.", "A Bader charge is not an oxidation state: in a salt it's usually smaller, and in an alloy it also counts how the atoms share the space.", "Our own script averages the atoms' charges, and gives any maximum of the density on a bond between two like atoms of a non-metal or metalloid to those atoms.", "The values leave out spin–orbit coupling.", "The remaining notes are on the crystal's structure and ground state.", "Without spin–orbit coupling, a narrow gap in r²SCAN+rVV10 of a compound of Sb, Te, Hg or Tl can be too wide as well as too narrow.", "With spin–orbit coupling a gap in r²SCAN+rVV10 is usually too narrow, so it needn't be nearer the real one than the gap without."], "structure": {"cell": {"a": 8.453, "c": 12.828}, "sites": [["Tl", "2a", 0, 0, 0], ["Tl", "16i", 0.1451, 0.3459, 0.3436], ["Y", "2b", 0, 0, 0.5], ["Se", "4e", 0, 0, 0.2762], ["Se", "8h", 0.1843, 0.3558, 0]], "relaxed_in": "r²SCAN+rVV10", "starting_structure": "a calculated one, made by putting other elements into a structure from the Materials Project or the Crystallography Open Database and relaxing it with the learned potential PET-OMat"}, "values": {"mean_charges_e": {"Tl": 0.46, "Y": 1.93, "Se": -1.02}, "charges_of_unlike_sites_e": {"Tl1": 0.55, "Tl2": 0.45, "Se1": -1.07, "Se2": -0.99}, "mean_basin_volumes_Å3": {"Tl": 28.2, "Y": 15.2, "Se": 31.6}}, "ground_state": {"method": "r²SCAN+rVV10", "program": "our DFT code", "energy_above_hull_meV_per_atom": 13, "magnetic_order": "none"}, "run_times": {"this_property": ["Our DFT code, r²SCAN+rVV10 single point with Bader charges (16 atoms, 5×5×5 k-mesh): 29 s on 16 vCPUs (Intel Xeon)."]}}